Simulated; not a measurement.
{"formula": "SrMn(SeO3)2", "space_group": "P2_1/c", "property": "refractive index and optical absorption", "method": {"name": "r²SCAN+U by independent particles, moved to HSE06's gap, without excitons, local fields, phonons or spin–orbit coupling", "program": "dft", "known_error": "We have no test on magnets, and in our tests on 54 other crystals with direct gaps over 1.2 eV, it missed the refractive index measured below the gap by 3% on average."}, "notes": ["In a magnet one shift for all transitions is crude, and those within an ion's own shell, which colour many such crystals, are missing.", "The onsets share the error of HSE06's gap. We have no test on such salts of divalent manganese, and in our tests on ten ionic halides without moments, to which it gave 4 to 6 eV, HSE06 was 1.1 to 2.6 eV narrower than the measured band gap.", "The remaining notes are on the crystal's structure and ground state.", "In our tests on oxides, the gap in r²SCAN with a U missed measured ones by 0.5 eV on average, and was about as often too wide as too narrow.", "r²SCAN+U can choose the wrong magnetic order, or give one to a crystal that really has none."], "structure": {"cell": {"a": 4.467, "b": 14.817, "c": 10.333, "beta": 111.58}, "sites": [["Sr", "4e", 0.2054, 0.1167, 0.4621], ["Mn", "4e", 0.0169, 0.1549, 0.7841], ["Se", "4e", 0.1414, 0.6981, 0.4288], ["Se", "4e", 0.4519, -0.0014, 0.2226], ["O", "4e", 0.0742, 0.5114, 0.7246], ["O", "4e", 0.0962, 0.2012, 0.243], ["O", "4e", 0.1273, 0.1998, 0.9893], ["O", "4e", 0.2318, 0.6885, 0.9391], ["O", "4e", 0.3452, 0.5328, 0.1108], ["O", "4e", 0.4608, 0.1157, 0.7623]], "relaxed_in": "r²SCAN+U (U = 1.7 eV on Mn)", "starting_structure": "a measured one from the Crystallography Open Database"}, "values": {"refractive_index_at_long_wavelengths": 1.79, "electronic_permittivity": 3.19, "refractive_index_at_589_nm": 1.82, "refractive_index_at_589_nm_by_polarisation": {"along b": 1.81, "at 51° from c": 1.81, "at 30° from a": 1.83}, "birefringence_at_long_wavelengths": 0.014, "birefringence_at_589_nm": 0.015, "abbe_number": 37, "onset_of_direct_absorption_at_1_per_μm_eV": 4.89, "onset_above_band_gap_eV": 0.01, "onset_of_direct_absorption_at_10_per_μm_eV": 5.39, "direct_absorption_at_589_nm_per_μm": 0, "efficiency_of_an_ideal_solar_cell_0.5_μm_thick_by_direct_absorption_percent": 0.0}, "ground_state": {"method": "r²SCAN+U", "program": "dft", "energy_above_hull_meV_per_atom": 0, "magnetic_order": "antiferromagnetic"}, "notes_on_the_results": {"notes": ["Every transition is moved up by 1.00 eV, which makes the least direct gap 4.89 eV, as in HSE06. That is also its band gap, to within 0.02 eV.", "The transition across r²SCAN+U's least direct gap is weak: its Kane energy 2|p|²/m is 0.11 eV, as a mean over polarisations. That is summed over the 3 transitions within about 0.03 eV of the lowest. The first transition at that point whose mean Kane energy is 1 eV or more lies 1.46 eV higher.", "The polarisations' onsets lie close together: their spread, from where one reaches 1 per μm to where all do, is 0.08 eV.", "Up to 12 eV, the mean ε₂, smoothed, has peaks of 0.65 at 5.5 eV, 3.1 at 7.4 eV and 3.6 at 11.5 eV."]}, "run_times": {"this_property": ["HSE06 single point with band energies (80 atoms, 4 k-points, bands at 2 k-points, spin-polarised): 2.6 min on 32 vCPUs (AMD EPYC).", "r²SCAN+U single point with independent-particle optics (80 atoms, 40 k-points, 339 empty bands, spin-polarised): 68 min on 32 vCPUs (AMD EPYC).", "r²SCAN+U single point with independent-particle optics (80 atoms, 40 k-points, 1 k-point for the optics, 224 empty bands, spin-polarised): 6.8 min on 16 vCPUs (AMD EPYC).", "Together these used 40 vCPU-hours."]}}